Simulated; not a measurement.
{"formula": "Bi2CuPaS6", "space_group": "R3", "property": "band gap", "method": {"name": "HSE06, without phonons or spin–orbit coupling, but for the values that name the coupling", "program": "dft", "known_error": "In our three tests on gaps that end in an empty f level, HSE06 without spin–orbit coupling lay 0 to 1.1 eV above the measured optical gap."}, "notes": ["HSE06's band edges were sought on its k-mesh, at points where the ground state's bands lie at or near their edges, and where its own levels pointed to a narrower gap. So a place that symmetry doesn't fix is usually taken from those bands, and is only rough.", "The change that spin–orbit coupling makes to the gap is from HSE06 made self-consistent with it.", "Coordinates of k are in the reciprocal axes of the conventional cell.", "The remaining notes are on the crystal's structure and ground state.", "Few compounds of Pa have been made, so a missing competing phase is likelier than usual.", "The ground state's two gaps alone don't show whether spin–orbit coupling has inverted the bands."], "values": {"band_gap_eV": 2.31, "gap_type": "indirect", "valence_top_at": "Γ", "conduction_bottom_at": "near k = (0.25, 0, 0.25)", "least_direct_gap_eV": 2.35, "least_direct_gap_at": "near k = (0.1, 0.23, 0.54)", "band_gap_with_spin_orbit_eV": 1.41, "least_direct_gap_with_spin_orbit_eV": 1.52}, "structure": {"cell": {"a": 6.839, "c": 18.613}, "sites": [["Bi", "3a", 0, 0, 0], ["Bi", "3a", 0, 0, 0.4878], ["Cu", "3a", 0, 0, 0.2336], ["Pa", "3a", 0, 0, 0.8039], ["S", "9b", 0.0052, 0.6341, 0.0612], ["S", "9b", 0.0119, 0.3757, 0.5608]], "relaxed_in": "r²SCAN+rVV10", "starting_structure": "a calculated one from the Alexandria database"}, "ground_state": {"method": "r²SCAN+rVV10", "program": "dft", "energy_above_hull_meV_per_atom": 79, "band_gap_eV": 1.48, "band_gap_with_spin_orbit_eV": 0.94, "magnetic_order": "none"}, "notes_on_the_results": {"notes": ["At their nearest, the two edges' k-points lie 0.28 Å⁻¹ apart."]}, "run_times": {"this_property": ["HSE06 single point with band energies, 2 runs (10 atoms): 91 s (4×4×4 k-mesh, bands at 3 k-points) and 1.8 min (50 k-points, bands at 5 k-points) on 16 vCPUs (Intel Xeon).", "HSE06+SOC single point with band energies (10 atoms, 50 k-points, bands at 3 k-points): 9.8 min on 16 vCPUs (Intel Xeon).", "Together these used 3.5 vCPU-hours."]}}